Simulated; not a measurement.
{"formula": "FeRhIr4", "space_group": "Pmmm", "property": "magnetic ground state among collinear orders", "method": {"name": "r²SCAN", "program": "dft", "known_error": "On metals of V to Ni other than oxides and halides in our tests, it told rightly whether a magnet has a net moment or is an antiferromagnet in 82 of 96, made strong magnets' net moments 14% too large on average, and gave moments to 13 of 22 that have no magnetic order. Its competing phases and elements may have used any of our builds. Put on one zero, their energies agreed within 0.13 meV per atom in nine of ten, but about one magnetic run in fifty ended in another state."}, "notes": ["The moments are spins alone, and a site's is that within a sphere whose radius is about 0.4 of its atom's shortest bond.", "A label such as Ir1 counts that element's sites, in the structure's order.", "The values with spin–orbit coupling rest on a further run, with no atom moved and the spins started along c. All the others leave it out.", "Moments that are too large can reverse the polarisation's sign, as they do in iron.", "r²SCAN puts the magnetic metals Cr, Fe and Co too low in energy beside many of their compounds, so one that has been made can seem unstable, most of all where that element is among its competing phases.", "In our tests r²SCAN made most magnetic metals' net moments too large, a few by over half. A weak moment can be several times too large, and even a large one may not be real."], "caution": "Some of these results are doubtful; see the notes after them.", "values": {"magnetic_order": "ferromagnetic", "kind_of_order_is_decided_in_this_method": true, "net_moment_μB_per_formula_unit": 2.52, "magnetisation_T": 0.35, "site_moments_μB": {"Fe": 3.04, "Ir1": -0.17, "Ir2": -0.03}, "spin_polarisation_at_fermi_level_percent": -4, "with_spin_orbit": {"sizes_of_spin_moments_μB": {"Fe": 3.03, "Ir": {"from": 0.02, "to": 0.14}}, "net_spin_moment_μB_per_formula_unit": 2.59}, "without_it_on_the_same_k_points": {"sizes_of_spin_moments_μB": {"Fe": 3.04, "Ir": {"from": 0.03, "to": 0.18}}, "net_spin_moment_μB_per_formula_unit": 2.48}, "list_of_orders": [{"order": "parallel spins", "energy_meV_per_magnetic_atom": 0}, {"order": "spins opposed in none of the Fe–Fe pairs at 2.71 Å, none at 3.79 Å and half at 8.07 Å", "energy_meV_per_magnetic_atom": 15.1}, {"order": "spins opposed in none of the Fe–Fe pairs at 2.71 Å, all at 3.79 Å and none at 8.07 Å", "energy_meV_per_magnetic_atom": 23}, {"order": "spins opposed in none of the Fe–Fe pairs at 2.71 Å, none at 3.79 Å and all at 8.07 Å", "energy_meV_per_magnetic_atom": 28}, {"order": "spins opposed in all of the Fe–Fe pairs at 2.71 Å, none at 3.79 Å and none at 8.07 Å", "energy_meV_per_magnetic_atom": 37}]}, "structure": {"cell": {"a": 2.707, "b": 3.791, "c": 8.069}, "sites": [["Fe", "1a", 0, 0, 0], ["Rh", "1h", 0.5, 0.5, 0.5], ["Ir", "2q", 0, 0, 0.3287], ["Ir", "2t", 0.5, 0.5, 0.1628]], "relaxed_in": "r²SCAN", "starting_structure": "a calculated one from the Alexandria database"}, "ground_state": {"method": "r²SCAN", "program": "dft", "energy_above_hull_meV_per_atom": 47}, "notes_on_the_results": {"notes": ["By their coarse meshes of k-points, the list's energies can be several meV off.", "The polarisation is averaged over about 0.1 eV, and is negative since it favours the minority spin.", "This is the lowest state found from 12 collinear starts. The list's distances and energies, per Fe, are from rougher runs with fewer k-points, on the structure relaxed from parallel spins. With the two compared states relaxed and with the full k-points, the best other state of short period (spins opposed in none of the pairs at 2.71 Å, all at 3.79 Å and none at 8.07 Å) lies 22 meV per Fe higher. An order that turns over less often, as with two layers up and two down, or unevenly, as with one spin in four, lies closer to parallel spins, at +17.4 meV per Fe with the full k-points, but isn't counted as the best other state. The list leaves out further states, from +39 up."]}}